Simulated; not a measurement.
{"formula": "Cs2PdI2Cl2", "space_group": "Pmm2", "property": "effective masses", "method": {"name": "r²SCAN+rVV10 without spin–orbit coupling or phonons, as the bare bands' conductivity masses, averaged over each edge's carriers at 300 K", "program": "The DFT code and BoltzTraP2 26.3.1", "known_error": "We have no test on bands as narrow as its holes', whose masses depend strongly on the functional, and whose real carriers often hop as small polarons, while in our tests the electrons' masses of 12 semiconductors were 8% off HSE06's."}, "notes": ["A carrier's mass is the harmonic mean over directions.", "The distance to the next band is the least at one k-point, among the states within 0.1 eV of the edge.", "Spin–orbit coupling on its heavy atoms can change the masses markedly.", "Coordinates of k are in the reciprocal axes of the conventional cell.", "The remaining notes are on the crystal's structure and ground state.", "In our tests on compounds of Rh, Ir, Pd, Pt or Au with oxygen or a halogen, the gap in r²SCAN+rVV10 was typically 30 to 50% narrower than HSE06's, which may itself be too wide.", "With spin–orbit coupling a gap in r²SCAN+rVV10 is usually too narrow, so it needn't be nearer the real one than the gap without."], "caution": "Some of these results are doubtful; see the notes after them.", "values": {"electron_mass_mₑ": 0.96, "electron_masses_by_direction_mₑ": {"along b": 0.57, "along c": 0.77, "along a": 12}, "electron_density_of_states_mass_mₑ": 1.6, "effective_density_of_conduction_states_at_300_K_per_cm3": 4.9e+19, "conduction_bottom_at": "zone-boundary point k = (0, 0.5, 0.5)", "distance_to_the_next_conduction_band_eV": 3.5, "hole_mass_mₑ": 3.5, "hole_masses_by_direction_mₑ": {"along a": 1.8, "along b": 5.0, "along c": 10}, "hole_density_of_states_mass_mₑ": 6.5, "effective_density_of_valence_states_at_300_K_per_cm3": 4.2e+20, "valence_top_at": "zone-boundary point k = (0, 0, 0.5)", "distance_to_the_next_valence_band_eV": 0.0}, "structure": {"cell": {"a": 4.774, "b": 7.829, "c": 7.823}, "sites": [["Cs", "1a", 0, 0, 0], ["Cs", "1b", 0, 0.5, 0.4011], ["Pd", "1c", 0.5, 0, 0.4554], ["I", "2h", 0.5, 0.2357, 0.689], ["Cl", "2h", 0.5, 0.2137, 0.2404]], "relaxed_in": "r²SCAN+rVV10", "starting_structure": "a calculated one from the Open Quantum Materials Database"}, "ground_state": {"method": "r²SCAN+rVV10", "program": "dft", "energy_above_hull_meV_per_atom": 53, "magnetic_order": "none"}, "notes_on_the_results": {"notes": ["HSE06 puts the valence top at zone-boundary point k = (0.5, 0, 0), so the holes' masses may differ from these.", "With spin–orbit coupling the valence top is at Γ, so the holes' masses may differ from these."]}, "run_times": {"this_property": ["r²SCAN+rVV10 single point with band energies, 2 runs (7 atoms, 45 k-points): 14 s (bands at 1 k-point) and 28 s (bands at 48 k-points) on 4 vCPUs (Intel Xeon).", "r²SCAN+rVV10 single point with band energies, 4 runs (7 atoms, 45 k-points): from 19 s (bands at 259 k-points) to 47 s (bands at 320 k-points) on 16 vCPUs (Intel Xeon), summing to 2.0 min.", "BoltzTraP2, band interpolation and Boltzmann transport (7 atoms, 5 bands, 520 irreducible k-points): 4 s on 4 vCPUs (AMD EPYC).", "Together these used 35 vCPU-minutes."]}}